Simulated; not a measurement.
{"formula": "Be2(BO3)F", "space_group": "R-3c", "property": "electric field gradients and quadrupole couplings", "method": {"name": "r²SCAN", "program": "dft", "known_error": "In our tests on 74 crystals, 83 quadrupole couplings of various elements lay typically 10% from the measured ones, and within 25% four times in five, though small ones can be far off."}, "notes": ["The gradients are for atoms at rest. Vzz is the tensor's principal value of largest size. A coupling is the size of eQVzz/h, for the isotope's tabulated quadrupole moment Q (Stone, IAEA, INDC(NDS)-0833, 2021).", "The remaining notes are on the crystal's structure and ground state.", "The gap in r²SCAN is typically 20 to 30% too narrow, by our tests."], "values": {"sites": {"Be": {"Vzz_1e21_V_per_m2": 0.159, "asymmetry": 0.0, "isotope": "9Be", "quadrupole_coupling_size_MHz": 0.204, "highest_NQR_line_MHz": 0.102}, "B": {"Vzz_1e21_V_per_m2": 2.61, "asymmetry": 0.0, "Vzz_axis": "along c", "isotope": "11B", "quadrupole_coupling_size_MHz": 2.56, "highest_NQR_line_MHz": 1.28}, "O": {"Vzz_1e21_V_per_m2": 6.2, "asymmetry": 0.63, "isotope": "17O", "quadrupole_coupling_size_MHz": 3.84, "highest_NQR_line_MHz": 1.08}, "F": {"Vzz_1e21_V_per_m2": 11.2, "asymmetry": 0.0}}}, "structure": {"cell": {"a": 4.438, "c": 24.951}, "sites": [["Be", "12c", 0, 0, 0.0629], ["B", "6a", 0, 0, 0.25], ["O", "18e", 0.3087, 0, 0.25], ["F", "6b", 0, 0, 0]], "relaxed_in": "r²SCAN", "starting_structure": "a measured one from the Crystallography Open Database"}, "ground_state": {"method": "r²SCAN", "program": "dft", "energy_above_hull_meV_per_atom": 0, "magnetic_order": "none"}, "notes_on_the_results": {"notes": ["By Löwdin's projections, B's p orbital along the axis of Vzz holds 0.49 electrons, and the two across it 0.62 each on average. These counts move charge from anions to cations, so they compare only between sites with like neighbours, and to about 0.03 electron. In our tests an imbalance of under 0.2 electron followed the gradient poorly."]}, "run_times": {"this_property": ["r²SCAN single point with electric field gradients (14 atoms, 338 k-points): 6 s on 4 vCPUs (AMD EPYC).", "r²SCAN single point (14 atoms, 338 k-points): 9 s on 4 vCPUs (AMD EPYC).", "Together these used 60 vCPU-seconds."]}}